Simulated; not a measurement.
{"formula": "YFeRuSi2", "space_group": "I-4m2", "property": "magnetic moments under pressure", "method": {"name": "r²SCAN, from cells of slightly less and more volume with the shape and atoms relaxed, at 0 K", "program": "dft", "known_error": "In our tests of r²SCAN on three strongly magnetic metals, the net moment's fall with pressure was within 12% of the measured one in two of them, but three times too small in YFe₂, and in 29 crystals whose d ln m/d ln V was 1 or more, another meta-GGA found no magnetic order in half, and typically differed by a factor of two in the rest."}, "notes": ["The remaining notes are on the crystal's structure and ground state.", "r²SCAN puts the magnetic metals Cr, Fe and Co too low in energy beside many of their compounds, so one that has been made can seem unstable, most of all where that element is among its competing phases.", "r²SCAN can give a metal moments that are too large, or that the real one lacks, and can choose the wrong order."], "caution": "The crystal's structure or ground state is in some doubt; see the notes after the results.", "values": {"log_moment_slope_with_log_volume": 1.14, "hydrostatic_bulk_modulus_GPa": 148}, "structure": {"cell": {"a": 3.959, "c": 10.183}, "sites": [["Y", "2a", 0, 0, 0], ["Fe", "2c", 0, 0.5, 0.25], ["Ru", "2d", 0, 0.5, 0.75], ["Si", "4e", 0, 0, 0.3792]], "relaxed_in": "r²SCAN", "starting_structure": "a calculated one from the Alexandria database"}, "ground_state": {"method": "r²SCAN", "program": "dft", "energy_above_hull_meV_per_atom": 27, "magnetic_order": "antiferromagnetic"}, "notes_on_the_results": {"notes": ["With 2% less and more volume (steps of 0.02 in ln V), and the shape and atoms relaxed, in the same magnetic order, the pressure changes by +3.09 and −2.82 GPa, which is a bulk modulus of 148 GPa. Each 1% of volume changes a by 0.31% and c by 0.37%.", "The integral of the spin density's size, which is 0.60 μB per atom, changes by −2.35% when squeezed and by +2.23% when stretched, so d ln m/d ln V is 1.14.", "The remaining notes are on the crystal's structure and ground state.", "In its magnetic order, a distortion strains the crystal by up to 0.5% and shifts atoms by up to 0.02 Å, which is averaged out in the structure that is given."]}, "run_times": {"this_property": ["r²SCAN relaxation in a fixed cell, 7 runs (10 atoms, 675 k-points, spin-polarised): from 22 s (2 steps) to 84 s (4 steps) on 16 vCPUs, summing to 5.9 min."]}}